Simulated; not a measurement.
{"material": "Cr on β-Ga₂O₃(010)", "family": "contacts to zinc oxide and gallium oxide", "design": {"semiconductor": "beta-Ga2O3", "face": "(010)", "contact": "Cr"}, "name": "Cr on β-Ga₂O₃(010)", "semiconductor": "beta-Ga2O3", "semiconductor_face": "(010)", "contact": "Cr", "contact_structure": "bcc", "contact_space_group": "Im-3m", "spin": "none, so any magnetic order is left out", "terminating_element": null, "segregated_element": null, "method": "Periodic cells of alternating semiconductor and contact, each with two interfaces and its own orientation of the contact, which takes the strain. The learned potential PET-MAD chose each cell's endings and arrangement. The DFT code then relaxed all but the semiconductor's middle in r²SCAN (PAW, 480 eV). A barrier joins r²SCAN's Fermi level to the bulk's HSE06 band edges through the electrostatic potential in that middle. It and the interface energy are means of the cell's two interfaces. The interface energy is against the bulk semiconductor and the strained contact, whose strain energy is the learned potential's, at the chemical potentials given, which are in the middle of any range that is left free, and against the pure element for any added atoms. That with no reservoir has each cell at the potentials that favour it least, of those that the two crystals allow. A relaxation has settled once its forces are under 0.12 eV/Å and the next step promises under 0.03 eV, or once they are under 0.35 eV/Å and two steps have gained under 0.03 eV.", "check_against_measurements": {"summary": "This method failed its comparison with measurements on such contacts. Against published electron barriers of 28 contacts on ZnO and β-Ga₂O₃, it was 0.57 eV off (root mean square), and 0.28 eV too low on average. The difference between two contacts was 0.75 eV off, which is worse than the 0.25 eV of predicting none, as it makes barriers vary with the metal far more than measured ones do. Compounds and interface energies are unchecked. That comparison came before the search was made to favour stoichiometric faces, and a rerun of most of its cases was still worse than predicting none. The calculated gaps of ZnO and β-Ga₂O₃ are only 2.50 and 4.19 eV, against a measured 3.35 (as quoted in Allen's thesis, University of Canterbury, 2008) and 4.88 (as quoted by Mock et al., Physical Review B 96, 245205, 2017), so hole barriers are probably too low. So these values are this method's, and aren't known to be a real contact's.", "properties": {}}, "notes": ["with one cell, the barrier is that of the arrangement found, and another search could give a different one", "every interface is clean and at 0 K; the search lets the outer 3 to 4 Å of each crystal mix, which for a reactive metal can take up most or all of the contact, as that may be only 11 Å thick", "the search is short and can miss the lowest arrangement, and the barriers have no image lowering or band bending", "the k-mesh is shifted to leave out the zone's centre, so states at a band's very edge aren't sampled; a negative barrier means that the Fermi level lies in the band, and its size is rough", "in choosing the cells, any more or less O than a stoichiometric face has was priced at whichever end of the semiconductor's range of chemical potentials favours it least"], "caution": "Some of these results are doubtful; see the notes after them.", "electron_barrier_eV": 0.2, "hole_barrier_eV": 3.99, "hse06_band_gap_eV": 4.19, "interface_energy_J_per_m2": 2.05, "interface_energy_with_no_reservoir_J_per_m2": 2.45, "values_are": "means over the cells", "cells_without_a_result": 0, "barrier_standard_error_eV": 0.27, "barrier_standard_error_is": "from the 0.27 eV by which such a contact's cells usually scatter", "chemical_potentials_against_the_elements_eV": {"Ga": -2.61, "O": -1.74, "Cr": 0.0}, "cells": [{"contact_face": "(110)", "contact_strains_percent": [2.6, -0.9], "area_angstrom2": 69.1, "formula": "Cr84Ga58O89", "electron_barrier_eV": 0.2, "hole_barrier_eV": 3.99, "interface_energy_J_per_m2": 2.05, "rough_electron_barriers_at_the_semiconductors_upper_and_lower_faces_from_the_field_in_its_middle_eV": [0.02, 0.37], "k_mesh": [6, 2, 1], "largest_force_eV_per_angstrom": 0.084, "relaxation_settled": true, "thickest_mixed_layer_angstrom": 0.0, "contact_atoms": 84, "contact_atoms_over_3.6_angstrom_from_the_semiconductors": 54, "structure_from_the_learned_potential": {"lattice_angstrom": [[5.808, 0.0, 0.0], [2.884, 11.902, 0.0], [2.873, 4.012, 36.963]], "species": ["Cr", "Cr", "Cr", "Cr", "Cr", "Cr", "Cr", "Cr", "Cr", "Cr", "Cr", "Cr", "Cr", "Cr", "Cr", "Cr", "Cr", "Cr", "Cr", "Cr", "Cr", "Cr", "Cr", "Cr", "O", "O", "O", "O", "O", "Ga", "Ga", "Ga", "Ga", "Ga", "O", "O", "O", "O", "O", "Ga", "O", "Ga", "O", "O", "Ga", "O", "O", "O", "Ga", "O", "Ga", "Ga", "Ga", "Ga", "Ga", "Ga", "O", "O", "O", "O", "O", "O", "Ga", "Ga", "Ga", "Ga", "O", "O", "O", "O", "O", "O", "Ga", "Ga", "Ga", "Ga", "O", "O", "O", "O", "O", "O", "Ga", "Ga", "Ga", "Ga", "O", "O", "O", "O", "O", "O", "Ga", "Ga", "Ga", "Ga", "O", "O", "O", "O", "O", "O", "Ga", "Ga", "Ga", "Ga", "O", "O", "O", "O", "O", "O", "Ga", "Ga", "Ga", "Ga", "O", "O", "O", "O", "O", "O", "Ga", "Ga", "Ga", "Ga", "O", "O", "O", "O", "O", "O", "Ga", "Ga", "Ga", "Ga", "O", "O", "O", "O", "O", "O", "Ga", "Ga", "O", "O", "Ga", "Ga", "O", "O", "O", "O", "Ga", "Ga", "O", "O", "O", "Ga", "O", "O", "O", "Ga", "Ga", "Ga", "Ga", "O", "O", "O", "O", "O", "O", "Cr", "Cr", "Cr", "Cr", "Cr", "Cr", "Cr", "Cr", "Cr", "Cr", "Cr", "Cr", "Cr", "Cr", "Cr", "Cr", "Cr", "Cr", "Cr", "Cr", "Cr", "Cr", "Cr", "Cr", "Cr", "Cr", "Cr", "Cr", "Cr", "Cr", "Cr", "Cr", "Cr", "Cr", "Cr", "Cr", "Cr", "Cr", "Cr", "Cr", "Cr", "Cr", "Cr", "Cr", "Cr", "Cr", "Cr", "Cr", "Cr", "Cr", "Cr", "Cr", "Cr", "Cr", "Cr", "Cr", "Cr", "Cr", "Cr", "Cr"], "cartesian_positions_angstrom": [[1.369, 1.195, -14.467], [4.276, 1.231, -14.449], [4.259, 5.16, -14.416], [1.361, 5.191, -14.403], [7.156, 9.155, -14.388], [2.792, 11.17, -14.409], [4.256, 9.201, -14.384], [5.718, 3.204, -14.392], [5.712, 7.218, -14.363], [2.799, 7.164, -14.352], [2.821, 3.215, -14.373], [5.705, 11.135, -14.357], [4.22, 7.13, -12.523], [5.838, 5.267, -12.51], [1.304, 3.084, -12.508], [2.96, 9.287, -12.503], [5.656, 1.249, -12.472], [2.89, 1.26, -12.468], [7.179, 11.159, -12.453], [7.109, 7.16, -12.399], [4.192, 3.156, -12.397], [4.27, 11.231, -12.337], [2.794, 5.162, -12.318], [5.716, 9.182, -12.269], [1.25, 4.48, -11.287], [4.16, 8.517, -11.247], [4.283, 0.727, -11.068], [6.703, 8.029, -10.712], [3.8, 4.032, -10.699], [1.369, 1.378, -10.454], [7.411, 9.827, -10.407], [4.387, 5.86, -10.414], [4.379, 10.892, -9.349], [4.324, 1.177, -9.208], [2.937, 5.936, -9.154], [2.691, 2.073, -9.123], [5.726, 5.977, -9.128], [5.959, 1.964, -9.107], [5.968, 9.848, -9.033], [2.868, 4.023, -8.99], [2.792, 9.94, -9.008], [5.88, 7.865, -8.945], [4.301, 0.113, -7.686], [4.382, 11.827, -7.659], [2.958, 7.012, -7.652], [4.534, 7.947, -7.594], [4.172, 3.922, -7.593], [1.511, 3.881, -7.635], [5.744, 4.869, -7.64], [7.198, 8.01, -7.576], [1.317, 1.83, -7.534], [7.355, 10.086, -7.519], [4.361, 10.837, -6.1], [4.325, 1.075, -6.083], [2.978, 4.073, -6.028], [5.722, 7.828, -6.026], [2.747, 9.967, -6.06], [5.929, 1.966, -6.068], [5.949, 9.844, -6.09], [2.738, 2.069, -6.103], [2.866, 5.998, -6.106], [5.841, 5.89, -6.107], [5.802, 4.873, -4.557], [2.89, 7.029, -4.557], [7.328, 10.013, -4.557], [1.364, 1.888, -4.557], [4.192, 3.996, -4.557], [4.5, 7.906, -4.557], [1.58, 3.888, -4.557], [7.111, 8.013, -4.557], [4.309, 0.045, -4.557], [4.382, 11.857, -4.557], [4.339, 10.824, -3.038], [4.352, 1.078, -3.038], [2.982, 4.062, -3.038], [5.709, 7.839, -3.038], [2.729, 9.947, -3.038], [5.962, 1.955, -3.038], [5.926, 9.839, -3.038], [2.766, 2.062, -3.038], [2.847, 5.996, -3.038], [5.844, 5.906, -3.038], [5.802, 4.873, -1.519], [2.89, 7.029, -1.519], [7.328, 10.013, -1.519], [1.364, 1.888, -1.519], [4.192, 3.996, -1.519], [4.5, 7.906, -1.519], [1.58, 3.888, -1.519], [7.111, 8.013, -1.519], [4.309, 0.045, -1.519], [4.382, 11.857, -1.519], [4.339, 10.824, 0.0], [4.352, 1.078, 0.0], [2.982, 4.062, 0.0], [5.709, 7.839, 0.0], [2.729, 9.947, 0.0], [5.962, 1.955, 0.0], [5.926, 9.839, 0.0], [2.766, 2.062, 0.0], [2.847, 5.996, 0.0], [5.844, 5.906, 0.0], [5.802, 4.873, 1.519], [2.89, 7.029, 1.519], [7.328, 10.013, 1.519], [1.364, 1.888, 1.519], [4.192, 3.996, 1.519], [4.5, 7.906, 1.519], [1.58, 3.888, 1.519], [7.111, 8.013, 1.519], [4.309, 0.045, 1.519], [4.382, 11.857, 1.519], [4.339, 10.824, 3.038], [4.352, 1.078, 3.038], [2.982, 4.062, 3.038], [5.709, 7.839, 3.038], [2.729, 9.947, 3.038], [5.962, 1.955, 3.038], [5.926, 9.839, 3.038], [2.766, 2.062, 3.038], [2.847, 5.996, 3.038], [5.844, 5.906, 3.038], [5.802, 4.873, 4.557], [2.89, 7.029, 4.557], [7.328, 10.013, 4.557], [1.364, 1.888, 4.557], [4.192, 3.996, 4.557], [4.5, 7.906, 4.557], [1.58, 3.888, 4.557], [7.111, 8.013, 4.557], [4.309, 0.045, 4.557], [4.382, 11.857, 4.557], [4.354, 10.826, 6.061], [4.323, 1.059, 6.105], [2.982, 4.069, 6.026], [5.726, 7.818, 6.027], [2.738, 9.963, 6.077], [5.929, 1.949, 6.073], [5.942, 9.84, 6.097], [2.738, 2.058, 6.114], [2.877, 5.998, 6.104], [5.847, 5.887, 6.114], [7.335, 10.064, 7.533], [1.315, 1.849, 7.541], [7.206, 7.991, 7.57], [4.188, 3.92, 7.576], [5.759, 4.865, 7.651], [2.981, 7.009, 7.646], [1.528, 3.881, 7.645], [4.375, 11.823, 7.62], [4.553, 7.959, 7.617], [4.285, 0.094, 7.722], [5.928, 7.795, 8.965], [2.929, 4.043, 8.988], [2.751, 9.879, 9.042], [5.991, 9.803, 9.048], [5.921, 1.966, 9.088], [4.378, 10.714, 9.107], [5.695, 5.936, 9.158], [2.918, 5.947, 9.148], [2.694, 2.098, 9.144], [4.3, 1.136, 9.273], [4.332, 5.936, 10.473], [7.408, 9.778, 10.492], [1.313, 1.739, 10.514], [4.44, 11.761, 10.589], [6.682, 8.008, 10.736], [3.796, 4.087, 10.732], [4.296, 0.689, 11.126], [1.238, 4.652, 11.409], [4.24, 9.054, 11.454], [2.781, 5.257, 12.44], [4.283, 11.05, 12.429], [7.15, 7.224, 12.47], [5.854, 9.176, 12.48], [4.175, 3.254, 12.468], [2.916, 1.31, 12.531], [7.191, 11.18, 12.544], [4.217, 7.311, 12.577], [5.602, 1.328, 12.566], [1.28, 3.198, 12.594], [5.77, 5.321, 12.621], [2.828, 9.247, 12.691], [5.668, 11.179, 14.432], [2.793, 3.264, 14.454], [2.806, 7.202, 14.484], [5.699, 7.253, 14.488], [2.79, 11.215, 14.489], [5.7, 3.262, 14.488], [4.251, 1.281, 14.5], [1.342, 5.25, 14.499], [4.24, 5.233, 14.505], [1.345, 1.231, 14.502], [4.248, 9.225, 14.547], [7.136, 9.191, 14.559], [7.14, 11.204, 16.519], [5.701, 9.215, 16.509], [4.242, 7.224, 16.516], [5.693, 5.243, 16.508], [4.242, 3.245, 16.509], [2.794, 1.268, 16.496], [4.236, 11.19, 16.526], [2.785, 9.21, 16.527], [7.145, 7.21, 16.526], [2.796, 5.231, 16.501], [1.34, 3.257, 16.504], [5.702, 1.273, 16.509], [5.682, 11.192, 18.538], [4.234, 9.21, 18.536], [2.788, 7.223, 18.532], [4.241, 5.235, 18.525], [2.793, 3.249, 18.528], [1.342, 1.272, 18.536], [2.779, 11.196, 18.541], [7.137, 9.212, 18.536], [5.692, 7.226, 18.532], [1.338, 5.23, 18.528], [5.696, 3.252, 18.533], [4.247, 1.268, 18.534], [4.228, 11.187, 20.56], [2.778, 9.215, 20.56], [7.136, 7.218, 20.534], [2.788, 5.239, 20.538], [1.34, 3.25, 20.553], [5.705, 1.273, 20.567], [7.133, 11.199, 20.566], [5.688, 9.206, 20.564], [4.235, 7.231, 20.539], [5.69, 5.236, 20.549], [4.245, 3.238, 20.535], [2.793, 1.269, 20.561]]}, "structure_relaxed_in_r2scan": {"lattice_angstrom": [[5.808, 0.0, 0.0], [2.884, 11.902, 0.0], [2.873, 3.993, 36.961]], "species": ["Cr", "Cr", "Cr", "Cr", "Cr", "Cr", "Cr", "Cr", "Cr", "Cr", "Cr", "Cr", "Cr", "Cr", "Cr", "Cr", "Cr", "Cr", "Cr", "Cr", "Cr", "Cr", "Cr", "Cr", "O", "O", "O", "O", "O", "Ga", "Ga", "Ga", "Ga", "Ga", "O", "O", "O", "O", "O", "Ga", "O", "Ga", "O", "O", "Ga", "O", "O", "O", "Ga", "O", "Ga", "Ga", "Ga", "Ga", "Ga", "Ga", "O", "O", "O", "O", "O", "O", "Ga", "Ga", "Ga", "Ga", "O", "O", "O", "O", "O", "O", "Ga", "Ga", "Ga", "Ga", "O", "O", "O", "O", "O", "O", "Ga", "Ga", "Ga", "Ga", "O", "O", "O", "O", "O", "O", "Ga", "Ga", "Ga", "Ga", "O", "O", "O", "O", "O", "O", "Ga", "Ga", "Ga", "Ga", "O", "O", "O", "O", "O", "O", "Ga", "Ga", "Ga", "Ga", "O", "O", "O", "O", "O", "O", "Ga", "Ga", "Ga", "Ga", "O", "O", "O", "O", "O", "O", "Ga", "Ga", "Ga", "Ga", "O", "O", "O", "O", "O", "O", "Ga", "Ga", "O", "O", "Ga", "Ga", "O", "O", "O", "O", "Ga", "Ga", "O", "O", "O", "Ga", "O", "O", "O", "Ga", "Ga", "Ga", "Ga", "O", "O", "O", "O", "O", "O", "Cr", "Cr", "Cr", "Cr", "Cr", "Cr", "Cr", "Cr", "Cr", "Cr", "Cr", "Cr", "Cr", "Cr", "Cr", "Cr", "Cr", "Cr", "Cr", "Cr", "Cr", "Cr", "Cr", "Cr", "Cr", "Cr", "Cr", "Cr", "Cr", "Cr", "Cr", "Cr", "Cr", "Cr", "Cr", "Cr", "Cr", "Cr", "Cr", "Cr", "Cr", "Cr", "Cr", "Cr", "Cr", "Cr", "Cr", "Cr", "Cr", "Cr", "Cr", "Cr", "Cr", "Cr", "Cr", "Cr", "Cr", "Cr", "Cr", "Cr"], "cartesian_positions_angstrom": [[1.366, 1.194, -14.504], [4.274, 1.216, -14.458], [4.223, 5.132, -14.502], [1.333, 5.162, -14.483], [7.141, 9.118, -14.401], [2.81, 11.149, -14.438], [4.239, 9.168, -14.398], [5.719, 3.16, -14.467], [5.723, 7.177, -14.411], [2.778, 7.131, -14.404], [2.826, 3.185, -14.444], [5.714, 11.1, -14.402], [4.236, 7.088, -12.541], [5.696, 5.143, -12.608], [1.297, 3.176, -12.534], [2.95, 9.185, -12.542], [5.668, 1.239, -12.515], [2.882, 1.21, -12.522], [7.18, 11.108, -12.456], [7.088, 7.05, -12.376], [4.214, 3.218, -12.38], [4.297, 11.292, -12.379], [2.914, 5.105, -12.466], [5.788, 9.074, -12.329], [1.313, 4.848, -11.446], [4.201, 8.566, -11.302], [4.276, 0.857, -11.131], [6.744, 8.046, -10.707], [3.819, 4.045, -10.655], [1.362, 1.401, -10.503], [7.399, 9.869, -10.41], [4.293, 5.919, -10.417], [4.378, 10.923, -9.361], [4.32, 1.173, -9.235], [2.893, 5.92, -9.097], [2.69, 2.064, -9.078], [5.684, 5.986, -9.128], [5.958, 1.948, -9.093], [5.959, 9.844, -8.992], [2.905, 4.009, -8.972], [2.802, 9.928, -8.989], [5.889, 7.865, -8.969], [4.302, 0.113, -7.687], [4.386, 11.839, -7.639], [2.956, 7.017, -7.638], [4.535, 7.942, -7.579], [4.192, 3.916, -7.561], [1.52, 3.881, -7.609], [5.754, 4.888, -7.655], [7.182, 8.0, -7.547], [1.312, 1.832, -7.547], [7.357, 10.084, -7.535], [4.36, 10.838, -6.114], [4.326, 1.074, -6.102], [2.977, 4.071, -6.045], [5.725, 7.83, -6.051], [2.74, 9.979, -6.046], [5.934, 1.953, -6.049], [5.949, 9.851, -6.06], [2.742, 2.068, -6.071], [2.866, 5.997, -6.084], [5.84, 5.889, -6.094], [5.802, 4.873, -4.557], [2.89, 7.029, -4.557], [7.328, 10.013, -4.557], [1.364, 1.888, -4.557], [4.192, 3.996, -4.557], [4.5, 7.906, -4.557], [1.58, 3.888, -4.557], [7.111, 8.013, -4.557], [4.309, 0.045, -4.557], [4.382, 11.857, -4.557], [4.339, 10.824, -3.038], [4.352, 1.078, -3.038], [2.982, 4.062, -3.038], [5.709, 7.839, -3.038], [2.729, 9.947, -3.038], [5.962, 1.955, -3.038], [5.926, 9.839, -3.038], [2.766, 2.062, -3.038], [2.847, 5.996, -3.038], [5.844, 5.906, -3.038], [5.802, 4.873, -1.519], [2.89, 7.029, -1.519], [7.328, 10.013, -1.519], [1.364, 1.888, -1.519], [4.192, 3.996, -1.519], [4.5, 7.906, -1.519], [1.58, 3.888, -1.519], [7.111, 8.013, -1.519], [4.309, 0.045, -1.519], [4.382, 11.857, -1.519], [4.339, 10.824, 0.0], [4.352, 1.078, 0.0], [2.982, 4.062, 0.0], [5.709, 7.839, 0.0], [2.729, 9.947, 0.0], [5.962, 1.955, 0.0], [5.926, 9.839, 0.0], [2.766, 2.062, 0.0], [2.847, 5.996, 0.0], [5.844, 5.906, 0.0], [5.802, 4.873, 1.519], [2.89, 7.029, 1.519], [7.328, 10.013, 1.519], [1.364, 1.888, 1.519], [4.192, 3.996, 1.519], [4.5, 7.906, 1.519], [1.58, 3.888, 1.519], [7.111, 8.013, 1.519], [4.309, 0.045, 1.519], [4.382, 11.857, 1.519], [4.339, 10.824, 3.038], [4.352, 1.078, 3.038], [2.982, 4.062, 3.038], [5.709, 7.839, 3.038], [2.729, 9.947, 3.038], [5.962, 1.955, 3.038], [5.926, 9.839, 3.038], [2.766, 2.062, 3.038], [2.847, 5.996, 3.038], [5.844, 5.906, 3.038], [5.802, 4.873, 4.557], [2.89, 7.029, 4.557], [7.328, 10.013, 4.557], [1.364, 1.888, 4.557], [4.192, 3.996, 4.557], [4.5, 7.906, 4.557], [1.58, 3.888, 4.557], [7.111, 8.013, 4.557], [4.309, 0.045, 4.557], [4.382, 11.857, 4.557], [4.353, 10.83, 6.08], [4.33, 1.059, 6.121], [2.98, 4.068, 6.046], [5.725, 7.819, 6.054], [2.732, 9.976, 6.058], [5.943, 1.93, 6.058], [5.944, 9.847, 6.065], [2.744, 2.05, 6.079], [2.876, 5.998, 6.081], [5.848, 5.888, 6.096], [7.331, 10.064, 7.54], [1.32, 1.849, 7.558], [7.189, 7.99, 7.544], [4.215, 3.925, 7.54], [5.781, 4.883, 7.661], [2.974, 7.014, 7.632], [1.55, 3.886, 7.605], [4.373, 11.826, 7.62], [4.554, 7.942, 7.602], [4.292, 0.095, 7.717], [5.943, 7.802, 8.997], [2.977, 4.027, 8.973], [2.74, 9.88, 9.021], [5.956, 9.815, 9.01], [5.922, 1.98, 9.063], [4.35, 10.744, 9.145], [5.675, 5.952, 9.146], [2.883, 5.925, 9.09], [2.704, 2.093, 9.089], [4.312, 1.142, 9.29], [4.25, 6.003, 10.458], [7.354, 9.872, 10.486], [1.312, 1.814, 10.546], [4.376, 11.811, 10.617], [6.754, 8.048, 10.727], [3.843, 4.111, 10.692], [4.28, 0.807, 11.171], [1.301, 4.991, 11.537], [4.25, 9.055, 11.486], [2.906, 5.171, 12.553], [4.26, 11.031, 12.442], [7.112, 7.074, 12.439], [5.887, 9.085, 12.498], [4.185, 3.243, 12.428], [2.889, 1.258, 12.606], [7.165, 11.156, 12.539], [4.231, 7.24, 12.572], [5.618, 1.285, 12.62], [1.288, 3.248, 12.592], [5.666, 5.198, 12.688], [2.824, 9.174, 12.694], [5.668, 11.113, 14.457], [2.79, 3.223, 14.501], [2.769, 7.149, 14.514], [5.696, 7.197, 14.513], [2.795, 11.164, 14.507], [5.689, 3.2, 14.532], [4.245, 1.245, 14.497], [1.307, 5.201, 14.555], [4.2, 5.181, 14.561], [1.342, 1.205, 14.503], [4.213, 9.164, 14.548], [7.11, 9.137, 14.544], [7.132, 11.154, 16.499], [5.696, 9.164, 16.527], [4.224, 7.177, 16.52], [5.69, 5.187, 16.525], [4.231, 3.186, 16.527], [2.79, 1.212, 16.502], [4.225, 11.144, 16.515], [2.789, 9.162, 16.524], [7.132, 7.163, 16.525], [2.79, 5.18, 16.535], [1.326, 3.191, 16.506], [5.697, 1.219, 16.527], [5.679, 11.15, 18.522], [4.213, 9.159, 18.511], [2.786, 7.177, 18.516], [4.226, 5.18, 18.522], [2.793, 3.188, 18.527], [1.332, 1.222, 18.526], [2.777, 11.141, 18.521], [7.118, 9.167, 18.517], [5.69, 7.164, 18.516], [1.32, 5.167, 18.513], [5.695, 3.203, 18.524], [4.236, 1.21, 18.526], [4.221, 11.144, 20.526], [2.774, 9.165, 20.512], [7.122, 7.154, 20.496], [2.792, 5.184, 20.5], [1.333, 3.2, 20.548], [5.705, 1.22, 20.526], [7.124, 11.159, 20.539], [5.686, 9.158, 20.504], [4.221, 7.178, 20.496], [5.692, 5.178, 20.524], [4.24, 3.183, 20.525], [2.792, 1.218, 20.54]]}}], "notes_on_the_results": {"notes": ["at electron barriers under 0.31 eV the Fermi level is inside r²SCAN's own conduction band, whose electrons may hold the barrier up", "the search could add or remove atoms at the chemical potentials given, as if from a reservoir, and the interface energy includes what that gained; had the two crystals been their only source, with pure elements left over, the same cells would give 2.45 J/m², or less if those elements reacted in turn", "the valence edge is the highest level on the k-mesh, without spin–orbit coupling, so the gap and the hole barrier may be a little over this method's converged values"]}, "run_times": ["structure search with the learned potential PET-MAD, 2 runs (231 to 233 atoms): 941 to 953 s each on 16 vCPUs (AMD EPYC).", "r²SCAN relaxation (231 atoms): 694 s on 16 vCPUs (Intel Xeon).", "r²SCAN single point (231 atoms): 4,899 s on 16 vCPUs (Intel Xeon)."]}